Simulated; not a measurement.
{"formula": "Ti2FeCo3", "space_group": "P-3m1", "property": "electric field gradients and quadrupole couplings", "method": {"name": "r²SCAN", "program": "dft", "known_error": "In our tests on 74 crystals, none a known magnet or with a U, 83 quadrupole couplings lay typically 10% from the measured ones, but small ones can be far off, and in four salts with nearly degenerate d orbitals Fe's Mössbauer splittings were mostly 1.6 to 3 times too large."}, "notes": ["The gradients are for atoms at rest. Vzz is the tensor's principal value of largest size. A coupling is the size of eQVzz/h, for the isotope's tabulated quadrupole moment Q (Stone, IAEA, INDC(NDS)-0833, 2021). A site's number counts its element's sites in the structure's order.", "The gradients are those of the magnetic state, whose order, uneven filling of the orbitals or slight distortion can give a site a gradient or an asymmetry that the structure's symmetry forbids. Where it makes a site's atoms differ, the largest is given. An NQR line leaves out the hyperfine field of that order, which would split it.", "The remaining notes are on the crystal's structure and ground state.", "r²SCAN puts the magnetic metals Cr, Fe and Co too low in energy beside many of their compounds, so one that has been made can seem unstable, most of all where that element is among its competing phases.", "r²SCAN can give a metal moments that are too large, or that the real one lacks, and can choose the wrong order."], "caution": "Some of these results are doubtful; see the notes after them.", "structure": {"cell": {"a": 4.156, "c": 5.078}, "sites": [["Ti", "2d", "1/3", "2/3", 0.3238], ["Fe", "1a", 0, 0, 0], ["Co", "1b", 0, 0, 0.5], ["Co", "2d", "1/3", "2/3", 0.8323]], "relaxed_in": "r²SCAN", "starting_structure": "a calculated one from the Alexandria database"}, "values": {"sites": {"Ti": {"Vzz_1e21_V_per_m2": 0.76, "asymmetry": 0.0, "isotope": "49Ti", "quadrupole_coupling_size_MHz": 4.52, "highest_NQR_line_MHz": 0.969}, "Fe": {"Vzz_1e21_V_per_m2": -0.77, "asymmetry": 0.0}, "Co1": {"Vzz_1e21_V_per_m2": -0.69, "asymmetry": 0.0, "Vzz_axis": "along c (towards a neighbouring Fe)", "isotope": "59Co", "quadrupole_coupling_size_MHz": 6.98, "highest_NQR_line_MHz": 1.5}, "Co2": {"Vzz_1e21_V_per_m2": 0.63, "asymmetry": 0.0, "Vzz_axis": "along c (towards a neighbouring Ti)", "isotope": "59Co", "quadrupole_coupling_size_MHz": 6.41, "highest_NQR_line_MHz": 1.37}}}, "ground_state": {"method": "r²SCAN", "program": "dft", "energy_above_hull_meV_per_atom": 20, "magnetic_order": "ferromagnetic"}, "notes_on_the_results": {"notes": ["By Löwdin's projections, Co1's d orbitals hold 7.79 electrons, and dxy + dx²−y² − (dxz + dyz)/2 − dz² is +0.03, with z along the axis of Vzz; Co2's d orbitals hold 7.79 electrons, and dxy + dx²−y² − (dxz + dyz)/2 − dz² is −0.01, with z along the axis of Vzz. These counts move charge from anions to cations, so they compare only between sites with like neighbours, and to about 0.03 electron. A positive imbalance makes Vzz more positive, but uneven p orbitals, which aren't counted, often outweigh it.", "At Ti and Fe, a coarser mesh of k-points may change the gradient by up to a quarter, or by 0.04 × 10²¹ V/m² where it is small."]}, "run_times": {"this_property": ["r²SCAN single point with electric field gradients, 2 runs (6 atoms, spin-polarised): 31 s (2,250 k-points) and 51 s (6,174 k-points) on 16 vCPUs (AMD EPYC).", "r²SCAN single point (6 atoms, 1,152 k-points, spin-polarised): 1.8 min on 4 vCPUs (Intel Xeon).", "Together these used 29 vCPU-minutes."]}}